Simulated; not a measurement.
{"formula": "Sc2O3", "space_group": "Ia-3", "property": "relaxed structure and ground state", "method": {"name": "r²SCAN+rVV10", "program": "dft", "in_general": "The crystal is relaxed with density functional theory in a plane-wave PAW code, using r²SCAN+rVV10, with spin. That is r²SCAN, a meta-GGA functional, with the nonlocal rVV10 term for dispersion forces. DFT starts from a learned potential's guess (PET-MAD or PET-OMat) where that lies near the starting structure, and from the starting structure too where the guess goes far. A few collinear magnetic orders are tried wherever a moment survives, and the relaxation keeps the starting symmetry unless such an order lowers it. All this is at 0 K, for perfectly ordered crystals, without zero-point energy, spin–orbit coupling or a Hubbard U."}, "structure": {"cell": {"a": 9.814}, "sites": [["Sc", "8a", 0, 0, 0], ["Sc", "24d", 0.2859, 0, 0.25], ["O", "48e", 0.0954, 0.1416, 0.6311]], "relaxed_in": "r²SCAN+rVV10", "starting_structure": "a measured one from the Crystallography Open Database", "before_relaxation": {"space_group": "Ia-3", "cell": {"a": 9.835}, "sites": [["Sc", "8a", 0, 0, 0], ["Sc", "24d", 0.2849, 0, 0.25], ["O", "48e", 0.0954, 0.1412, 0.6313]]}}, "values": {"volume_Å3_per_atom": 11.82, "density_g_per_cm3": 3.88, "formation_energy_eV_per_atom": -3.914, "cohesive_energy_eV_per_atom": 7.31, "band_gap_eV": 4.43, "least_direct_gap_eV": 4.43, "magnetic_order": "none"}, "measured": ["Measured at an unlisted temperature: a = 9.835 Å (Crystal Growth & Design, 2010; COD 4501808). The relaxed volume is 0.6% smaller. In the measured cell, the relaxed fractional coordinates put every atom within 0.01 Å of its measured place."], "notes_on_the_results": {"notes": ["Relaxed Sc₂O₃: space group Ia-3, 40 atoms in the primitive cell, 11.82 Å³ per atom, 3.88 g/cm³", "Neighbours: Sc1 has 6 O at 2.11 Å [ScO₆ octahedron, angles 81 to 99°]. Sc2 has 6 O (2 at 2.08, 2 at 2.11 and 2 at 2.16 Å). O has 4 Sc (1 at 2.08, 2 at 2.11 and 1 at 2.16 Å). The shortest Sc–Sc distance is 3.23 Å.", "Formation energy: −3.914 eV per atom, from hcp Sc (space group P6_3/mmc, ferromagnetic in r²SCAN+rVV10, unlike the real metal; the moments lower it by about 40 meV per atom) and O₂ molecules.", "Magnetism: no moments survive from a start with parallel spins.", "Band gap (r²SCAN+rVV10): 4.43 eV, direct, at Γ."]}, "run_times": {"this_calculation": ["The learned potential PET-MAD, first guess at the structure, which DFT may not use (40 atoms): 12 s on 4 vCPUs (AMD EPYC).", "r²SCAN+rVV10 single point, 2 runs (40 atoms): 8 s (5×5×5 k-mesh) and 14 s (3×3×3 k-mesh, spin-polarised) on 16 vCPUs (AMD EPYC).", "r²SCAN+rVV10 relaxation (40 atoms, 3×3×3 k-mesh, 4 steps): 19 s on 16 vCPUs (AMD EPYC).", "r²SCAN+rVV10 single point with band energies (40 atoms, 3×3×3 k-mesh, bands at 25 k-points): 12 s on 16 vCPUs (AMD EPYC).", "r²SCAN+rVV10 single point with band energies (40 atoms, 3×3×3 k-mesh, bands at 2 k-points): 16 s on 4 vCPUs (AMD EPYC).", "Together these used 16 vCPU-minutes."]}}